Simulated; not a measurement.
{"title": "A matched pair for the selective deposition of Ir: Ir(MeCp)(chd), with SiMe₃(NMe₂) as the inhibitor, on TiN(100) and on SiO₂", "precursor": "Ir(MeCp)(chd) [(1,3-cyclohexadiene)(methylcyclopentadienyl)iridium]", "inhibitor": "SiMe₃(NMe₂) [(dimethylamino)trimethylsilane]", "co-reactant": "H₂ [hydrogen]", "series": ["Selective deposition: each precursor, after SiMe₃(NMe₂) [(dimethylamino)trimethylsilane], on two surfaces. The first is bare TiN(100), and the second is amorphous SiO₂ with 4.1 OH per nm²"], "method": "Plane-wave PAW DFT, on periodic slabs. Learned potentials quenched any glass and proposed the poses and paths, and r²SCAN+rVV10 refined the lowest, so it gives the structures, bond lengths and charges. The other functionals' energies are single points on those structures, with hybrids only where the slab has a gap. A lower pose or path may exist, and only a few sorts of first reaction were searched. On a layer those were up to three sorts at what is left of the surface, and one attack on the inhibitor.", "known_errors": "Such calculations failed our test of whether they predict a measured selectivity. A kinetic rule, which we fixed beforehand, turned their energies into a call of growth on one surface, on the other, or with no selectivity. It was right for 22 of 50 published cases (44%), where always saying “no selectivity” is right for 25. Of the 25 selective cases it got 6 and had 3 backwards, and it called 9 of the other 25 selective. Where all the functionals agreed it was right for 19 of 38. On 24 further cases it got 11, as does that same guess. This tests the slabs, the energies and that rule together, and says nothing of any one energy's accuracy. The simpler comparisons of rates that are given here weren't tested themselves, and neither they nor the methods' agreement should be read as a forecast of whether or where a film grows. Each surface is one small, ideal patch, which is taken to stay as it is. A rate is that of the most reactive site that was found, however scarce, so a face with few such sites can seem as reactive as one with many. Steps, grain boundaries, dirt, later reactions, the precursor's decomposition in the gas and the growth of nuclei are left out, so a ratio of first steps' rates isn't a film's selectivity. This method's transition states missed our check against measurements: r²SCAN+rVV10 put 18 of 19, mostly of small molecules on silicon and metals, lower against the gas than experiments do, and was off by 0.38 eV on average (76% of their mean size, or 3.7 decades in a rate at 250 °C), and rev-vdW-DF2 by 0.30 eV (59%). A second check judged r²SCAN+rVV10's mean errors by pass marks that we fixed beforehand. Its measurements are mostly of small molecules, and its desorptions mostly of weakly bound ones, near 200 K. The 55 free-energy barriers to desorption from metals were 22% off, mostly too high, which passes, but is no better than guessing one value for all (rev-vdW-DF2 was 30% off, mostly too low, and misses). Without Au and Ag r²SCAN+rVV10's error is 32%, which would miss. The 31 on bare oxides and graphite were 18% off, which passes (rev-vdW-DF2 was 29% off, and misses). The 20 prefactors of desorption were 1.5 decades off, mostly too high, which only just passes, but is no better than guessing one value for all. The 16 free-energy barriers to a first reaction on metals were 26% off, mostly too low, which misses (rev-vdW-DF2 was 26% off, mostly too low, and misses). The 14 free-energy barriers to a layer's decomposition on metals were 51% off, mostly too high, which misses, and is no better than guessing one value for all (rev-vdW-DF2 was 50% off, and misses). The worst was four times too high, in a perfect layer that left its fragments no free site, and 3 more layers gave no value. The 10 chances that a precursor reacts at a collision were 4.2 decades off, too high in 8, which misses, and is no better than guessing one value for all (rev-vdW-DF2 was 4.0 decades off, too high in 8, and misses). About half of those references are our estimates from the dose that saturates a face, whereas the calculation is for its best site. The 12 chances that H₂ or CH₄ reacts at a collision with a metal were 1.6 decades off, too high in 12, which passes (rev-vdW-DF2 was 1.0 decades off, too high in 10, and passes). The 43 full layers' densities were 27% off, which misses. On metals the outcome was right for 42 of 43 molecules that react on heating, and 18 of 27 that leave whole, which misses. Another 5 of its slowest cases hadn't ended. No rate was checked for a precursor of Mo, Ru or Hf, on a native oxide, or for any precursor on a layer. The SiO₂ slab isn't in its lowest form. The values here count from the slab as it was prepared, unless they say otherwise.", "definitions": "Energies are electronic ones, in eV, with no zero-point term. A binding energy, a top and a reaction energy count from the surface and the molecule apart, and are negative where they lie lower. A reaction's top is its highest saddle, or what stands in for one, and its products may lie higher still. Its barrier is that top above the whole molecule's bound state, as it's given. No barrier was searched between that state and the gas or a path's start, so the desorption barrier is taken as the binding's size. A reaction's values are those of the site where its path was followed, and its product may lie lower at another. A table of the fastest reaction's rates takes each method's own fastest at each temperature. But on a layer each reaction's way in from the gas was followed too, and gives the top where it's the harder step. A layer's loss counts from the intact layer, with any co-reactant apart. It's that of one of the better-held molecules, so a weaker one may go sooner, and the last ones later. A method that has no value for it is given r²SCAN+rVV10's in the fates. Those and the uptakes are a freshly dosed layer's, before any co-reactant. A star marks what is bound to the surface, and ·H a molecule or ligand that has taken up a hydrogen.", "rates": {"about": "Rates are by transition-state theory, from each named method's energies on r²SCAN+rVV10's structures, with a value for each temperature. The spread is the range of the methods' logarithms. rev-vdW-DF2 and optB88-vdW are close kin, so their agreement shows little. Gases are ideal, with their translation, rigid rotation, symmetry number and spin. Calculated vibrations are r²SCAN+rVV10's harmonic ones, of the whole molecule and of the surface's light atoms that it engages. A small imaginary one counts as real, and any under 50 cm⁻¹ is raised to that. Estimated vibrations come from a rule of ours, which turns a gas's rigid motions into soft vibrations and is fitted to calculated ones, so their prefactors are only typical ones. On 919 calculated states, most of them outside that fit, it misses the free energy's thermal part by 12% on average (about 13-fold in a rate at 280 °C), and by far more with bulky ligands, so it's shifted to match a like calculated state where there is one. For a bulky precursor that is bonded or reacting on an insulator's layer, that shift instead comes from fits of ours to how tightly its structure is held, made on about 4,000 calculated states. With each face left out in turn, they miss those states' thermal part by 5% on average (about threefold in a rate at 250 °C). They're less sure in the most crowded states, and at a top that is no saddle. Every site is taken to cover 0.2 nm², to match the calculated one, to ignore its neighbours and to trap each molecule that strikes it while it's empty. Desorption follows from that by detailed balance. “At once” marks a constant over kT/h, about 10¹³ s⁻¹, where this theory fails and no spread is given. A reaction's rate is how fast an unreacted site is converted for good, if that were its only reaction. A product can fall back until its by-product leaves, or until a further step uses it up, which is assumed to take a second. Only the time that a site spends unreacted is counted, so a rate can exceed that step's. A layer's group that leaves as a molecule counts as lost only once it's in the gas. An H atom that splits off an arriving molecule on a metal is assumed not to return. The rate includes the wait for a molecule, so it can't exceed the collisions, and methods that all reach that limit may still differ on the barrier. Tunnelling, other conformers and a weakly bound molecule's free gliding are left out, so the spread isn't the whole error. These are single steps on an ideal face, and not rates of growth.", "celsius": [150, 250, 350], "pressures_Pa": {"precursor": 10, "inhibitor": 100, "co-reactant": 100}}, "surfaces": {"TiN(100)": {"is": "bare TiN(100)", "work_function_eV": {"r²SCAN+rVV10": 2.79}}, "SiO₂": {"is": "amorphous SiO₂ with 4.1 OH per nm²", "note": "This is one patch of 1.5 nm² of one glass, whose sites differ from each other and from other patches'. It has strained small rings, and hollows about 5 Å deep.", "slab's_band_edges_from_the_vacuum_eV": {"r²SCAN+rVV10": {"highest_filled": -8.15, "lowest_empty": -1.93}, "HSE06-D3(BJ)": {"highest_filled": -9.09, "lowest_empty": -1.75}}}}, "inhibitor_on_the_clean_surfaces": {"TiN(100)": {"whole_molecule": {"shortest_distances_Å": {"its N to the face's Ti": 2.53}, "its_most_stretched_bond": "Si–N, by 3%", "bader_charge_of_the_bound_molecule_e": -0.07, "binding_energy_eV": {"r²SCAN+rVV10": -1.21, "rev-vdW-DF2": -0.98, "optB88-vdW": -1.16, "spread": "0.23 eV (19%)"}, "vibrations": "calculated", "desorption": {"log10_prefactor_per_second_at_250_C": 19.3, "log10_rate_constant_per_second": {"r²SCAN+rVV10": [6.1, 10.4], "rev-vdW-DF2": [8.9, 10.9, 12.2], "optB88-vdW": [6.8, 9.2, 10.8]}}}, "fastest_reaction_by_r²SCAN+rVV10_at_250_C": {"equation": "SiMe₃(NMe₂) → C₅H₁₄NSi* + H*, by C–H scission, on the face's metal atoms", "doubts": ["Some of these results are doubtful; see the notes after them."], "sort": "scission of one of its C–H bonds on the face's metal atoms", "lengths_at_its_top_Å": {"C–H, parting": 1.67}, "bader_charge_of_the_gas's_atoms_at_its_end_e": -1.1, "vibrations": "calculated", "log10_prefactor_per_second_at_250_C": 12.3, "notes_on_the_results": {"doubts": ["By r²SCAN+rVV10 at 250 °C its H could return within a second, so its rate holds only if that H is carried off."]}}, "other_reactions": [{"equation": "SiMe₃(NMe₂) → C₅H₁₄NSi* + H*, by C–H scission, with the H going to the face's N", "notes_on_the_results": {"doubts": ["At 250 °C its product mostly falls back."]}}, {"equation": "SiMe₃(NMe₂) → SiMe₃* + NMe₂*", "notes_on_the_results": {"doubts": ["At 250 °C its product mostly falls back."]}}]}, "SiO₂": {"cell": "1.45 nm², 101 atoms before the gas, 1×1 k-points and 540 eV", "whole_molecule": {"shortest_distances_Å": {"its N to the face's H": 1.61}, "its_most_stretched_bond": "Si–N, by 3%", "bader_charge_of_the_bound_molecule_e": 0.12, "binding_energy_eV": {"r²SCAN+rVV10": -1.08, "optB88-vdW": -1.3, "HSE06-D3(BJ)": -1.18}, "vibrations": "calculated", "desorption": {"log10_prefactor_per_second_at_250_C": 18.4, "log10_rate_constant_per_second": {"r²SCAN+rVV10": [6.5, 8.8, 10.3], "rev-vdW-DF2": [6.8, 9.0, 10.5], "optB88-vdW": [4.0, 6.7, 8.6], "HSE06-D3(BJ)": [5.4, 7.9, 9.6], "ωB97M-V": [6.9, 9.1, 10.6], "spread": [2.9, 2.4, 2.0]}}}, "fastest_reaction_by_r²SCAN+rVV10_at_250_C": {"equation": "O–H* + SiMe₃(NMe₂) → O–SiMe₃* + HNMe₂", "doubts": ["Some of these results are doubtful; see the notes after them."], "sort": "exchange of its NMe₂ with the face's O–H", "lengths_at_its_top_Å": {"O–H, parting": 2.16, "H–N, forming": 1.02, "Si–O, forming": 1.93}, "reaction_energy_with_the_by_product_in_the_gas_eV": {"r²SCAN+rVV10": -0.99, "rev-vdW-DF2": -0.92, "optB88-vdW": -1.02, "HSE06-D3(BJ)": -1.01, "ωB97M-V": -1.0, "spread": "0.10 eV (10%)"}, "desorption_barrier_of_the_by_product_eV": {"r²SCAN+rVV10": 0.51, "rev-vdW-DF2": 0.47, "optB88-vdW": 0.66, "HSE06-D3(BJ)": 0.54, "ωB97M-V": 0.54, "spread": "0.19 eV (37%)"}, "vibrations": "calculated", "log10_prefactor_per_second_at_250_C": 12.1, "notes_on_the_results": {"doubts": ["An approximate top stands in for its transition state, so its rate is rough.", "Its top is a saddle that a separate search of ours found, and wasn't converged again here."]}}}}, "inhibitor_layers": {"TiN(100)": {"form": "a layer of SiC₅H₁₄N from SiMe₃(NMe₂), held by C–Ti and N–Ti bonds (SiMe₃(NMe₂) → SiC₅H₁₄N* + ½ H₂)", "doubts": ["Some of these results are doubtful; see the notes after them."], "molecules_in_the_cell": 4, "molecules_per_nm2": 2.2, "height_Å": 5.5, "bonds_to_the_face": {"C–Ti": {"for_each_molecule": 1.0, "mean_Å": 2.22}, "N–Ti": {"for_each_molecule": 1.0, "mean_Å": 2.41}}, "share_of_the_face_hidden_from_above": 0.92, "widest_opening_from_above_Å": 1.5, "widest_opening_with_one_missing_Å": 5.3, "energy_of_adding_the_first_eV": {"r²SCAN+rVV10": -0.99, "rev-vdW-DF2": -0.67, "optB88-vdW": -0.88, "spread": "0.32 eV (32%)"}, "notes_on_the_results": {"doubts": ["By r²SCAN+rVV10 this form wouldn't be taken up in 100 s at 100 Pa and then stay for a second, between 100 and 300 °C, so the layer may not form.", "The program warned of the cell with 1 molecule (density in vacuum).", "The program warned of the cell with 2 molecules (density in vacuum).", "The program warned of the cell with 3 molecules (density in vacuum).", "The program warned of the cell with 4 molecules (density in vacuum).", "The program warned of the cell with 5 molecules (density in vacuum).", "The program warned of the layer with a hole (density in vacuum)."]}}, "SiO₂": {"form": "a layer of SiC₃H₉ from SiMe₃(NMe₂), held by Si–O bonds, in place of some of the face's H (SiMe₃(NMe₂) + H* → SiC₃H₉* + C₂H₇N)", "molecules_in_the_cell": 4, "molecules_per_nm2": 2.8, "height_Å": 3.1, "bonds_to_the_face": {"Si–O": {"for_each_molecule": 1.0, "mean_Å": 1.67}}, "share_of_the_face_hidden_from_above": 0.79, "widest_opening_from_above_Å": 3.2, "widest_opening_with_one_missing_Å": 5.1, "face's_protons_left_in_the_cell": {"O–H": 2}, "energy_of_adding_the_first_eV": {"rev-vdW-DF2": -0.97, "optB88-vdW": -1.11, "HSE06-D3(BJ)": -1.12}, "loss_by_heat": {"equation": "C₃H₉OSi* + H* → C₃H₁₀OSi", "doubts": ["Some of these results are doubtful; see the notes after them."], "reaction_energy_with_the_by_product_in_the_gas_eV": {"r²SCAN+rVV10": 2.16, "rev-vdW-DF2": 1.95, "optB88-vdW": 2.21, "HSE06-D3(BJ)": 2.31, "ωB97M-V": 2.17, "spread": "0.36 eV (17%)"}, "vibrations": "calculated and estimated", "log10_rate_per_molecule_per_second": {"r²SCAN+rVV10": [-1.4, 1.1], "rev-vdW-DF2": [-3.7, -0.4, 1.9], "optB88-vdW": [-6.0, -1.5, 1.2], "HSE06-D3(BJ)": [-7.2, -2.5, 0.2], "ωB97M-V": [-5.7, -1.7, 0.8]}, "notes_on_the_results": {"doubts": ["Its top has no imaginary vibration among the atoms that were moved, so it's very flat, or needs more of the face to move.", "A path with a saddle 0.28 eV lower was passed over, for its poorer product or its other stages.", "The step C₃H₉OSi* + H* → C₃H₁₀OSi uses up a cell's 2 remaining acidic H, so by itself it can take at most 2 of its 4 molecules, and only thins the layer.", "The layer is crowded, in that its weakest molecule gains 0.4 eV less than a lone one in r²SCAN+rVV10. Any one molecule's loss can relieve that, so a fast loss may only thin the layer."]}}, "loss_by_H₂": {"equation": "C₃H₉Si* + H₂ → C₃H₁₀Si + H*", "doubts": ["Some of these results are doubtful; see the notes after them."], "reaction_energy_with_the_by_product_in_the_gas_eV": {"rev-vdW-DF2": 1.13, "optB88-vdW": 1.4, "HSE06-D3(BJ)": 1.21, "ωB97M-V": 1.29}, "vibrations": "calculated", "log10_rate_per_molecule_per_second": {"rev-vdW-DF2": [-24.9, -19.4, -15.7], "optB88-vdW": [-25.6, -20.0, -16.1], "HSE06-D3(BJ)": [-25.7, -16.2], "ωB97M-V": [-27.4, -21.4, -17.4]}, "notes_on_the_results": {"doubts": ["The layer is crowded, in that its weakest molecule gains 0.4 eV less than a lone one in r²SCAN+rVV10. Any one molecule's loss can relieve that, so a fast loss may only thin the layer."]}}}}, "precursor_on_a_full_layer": {"TiN(100)": "It wasn't calculated, since this layer isn't shown to stay at any of these temperatures, by any of the methods.", "SiO₂": {"note": "These take the layer as given, though r²SCAN+rVV10 doesn't show it to stay at 350 °C.", "cell": "1.45 nm², with 149 atoms in the slab and its layer, 1×1 k-points and a cutoff of 570 eV", "not_searched": ["The clean face's reaction Ir(MeCp)(chd) → Ir(MeCp)* + chd wasn't searched here."], "whole_molecule": {"shortest_distances_Å": {"its H to the face's O": 2.43}, "height_of_its_Ir_above_the_undisturbed_layer's_highest_heavy_atom_Å": 1.5, "bader_charge_of_the_bound_molecule_e": 0.0, "binding_energy_eV": {"r²SCAN+rVV10": -0.63, "rev-vdW-DF2": -0.53, "optB88-vdW": -0.84, "HSE06-D3(BJ)": -0.68, "ωB97M-V": -0.76, "spread": "0.31 eV (49%)"}, "vibrations": "estimated", "desorption": {"log10_rate_constant_per_second": {"r²SCAN+rVV10": [12.1, "at once", "at once"], "rev-vdW-DF2": ["at once", "at once", "at once"], "optB88-vdW": [9.6, 11.3, 12.4], "HSE06-D3(BJ)": [11.5, 12.8, "at once"], "ωB97M-V": [10.5, 12.0, 13.0]}}}}}, "precursor_on_a_layer_with_one_molecule_missing": {"TiN(100)": "It wasn't calculated, since this layer isn't shown to stay at any of these temperatures, by any of the methods.", "SiO₂": {"note": "These take the layer as given, though r²SCAN+rVV10 doesn't show it to stay at 350 °C.", "cell": "1.45 nm², with 137 atoms in the slab and its layer, 1×1 k-points and a cutoff of 570 eV", "not_searched": ["The clean face's reaction Ir(MeCp)(chd) → Ir(MeCp)* + chd wasn't searched here."], "whole_molecule": {"shortest_distances_Å": {"its H to an inhibitor's H": 2.19}, "height_of_its_Ir_above_the_undisturbed_layer's_highest_heavy_atom_Å": 1.0, "bader_charge_of_the_bound_molecule_e": 0.01, "binding_energy_eV": {"r²SCAN+rVV10": -0.71, "rev-vdW-DF2": -0.63, "optB88-vdW": -0.94, "HSE06-D3(BJ)": -0.79, "ωB97M-V": -0.81, "spread": "0.31 eV (44%)"}, "vibrations": "estimated", "desorption": {"log10_prefactor_per_second_at_250_C": 18.3, "log10_rate_constant_per_second": {"r²SCAN+rVV10": [11.1, 12.5, "at once"], "rev-vdW-DF2": [12.1, "at once", "at once"], "optB88-vdW": [8.5, 10.3, 11.6], "HSE06-D3(BJ)": [10.2, 11.8, 12.8], "ωB97M-V": [9.9, 11.5, 12.6], "spread": [3.6, null, null]}}}, "fastest_reaction_by_r²SCAN+rVV10_at_250_C": {"equation": "O–H* + Ir(MeCp)(chd) → O–Ir(chd)* + MeCpH", "sort": "exchange of its MeCp with the face's O–H", "lengths_at_its_top_Å": {"O–H, parting": 1.29, "H–C, forming": 1.34, "Ir–O, forming": 2.19}, "reaction_energy_with_the_by_product_in_the_gas_eV": {"rev-vdW-DF2": 1.35, "optB88-vdW": 1.01, "HSE06-D3(BJ)": 1.4, "ωB97M-V": 1.35}, "desorption_barrier_of_the_by_product_eV": {"r²SCAN+rVV10": 0.72, "rev-vdW-DF2": 0.68, "optB88-vdW": 0.8, "HSE06-D3(BJ)": 0.64, "ωB97M-V": 0.69, "spread": "0.16 eV (22%)"}, "vibrations": "estimated", "log10_prefactor_per_second_at_250_C": 11.7}, "other_reactions": [{"equation": "O–H* + Ir(MeCp)(chd) → O–Ir(MeCp)(chd·H)*", "r²SCAN+rVV10": {"reaction_energy_eV": 0.52}, "notes_on_the_results": {"doubts": ["At 250 °C its product mostly falls back."]}}]}}, "comparison": {"about": "These are calculated steps on ideal slabs, and no forecast of whether or where a film grows, even where the methods agree. A rule that we built on such steps called 22 of 50 published cases of selective deposition rightly (44%), where always saying “no selectivity” gets 25. What follows comes from the same states as the rates above. The precursor's uptake is how often an empty site gains it for at least a second. Where the bound molecule stays that long, every collision is assumed to count, less any that a calculated saddle before that state turns back. Otherwise it's the collisions times the chance of its likeliest reaction that leaves its central atom there. It has a range where a product can fall back or carry that atom off, or where the whole molecule, if it ignored its neighbours, would fill most sites but leaves within a second, as the further step that uses that state up takes a second or no time. Where r²SCAN+rVV10 has a by-product leave within that second, its calculated exit is the further step, and gives no range. By our own criterion the inhibitor stays where a lone molecule takes the layer's form within 100 s at 100 Pa, and then can't return to the gas within a second. A form that loses an H to a metal, or an acidic one to a bare metallic nitride's N or a metal's adsorbed O (whose hop to the metal is assumed), stays instead unless it's over 0.2 eV uphill in free energy, with that H adsorbed or gone as H₂ at 0.1 Pa, and always where we lack the H's energy. The layer is then taken to be complete, unless heat removes one of its molecules, or takes one over the top of a scission on a metal (other than a β hydrogen's), within a second, which may only thin it, and the precursor then has no rate. Nor has it where a form that wouldn't last crosses such a top, or loses one of two fragments other than H, sooner than it returns to the gas. Otherwise, where no form stays the surface is taken to be clean, though a few molecules may still break there, and where only another form does, whose layer wasn't calculated, the precursor has no rate. A layer is full by our own cut-off on what a further molecule gains, and a missing molecule's site is as it was before the inhibitor came. Further bonds, cross-links and reactions of a molecule's leftover ligands are left out, and only a few sorts of loss were searched. A form that has given off a by-product is assumed not to return, though on a hydroxylated oxide it might, by taking a neighbouring OH's proton.", "the_inhibitor's_fate": {"TiN(100)": {"r²SCAN+rVV10": ["reacts too slowly to stay", "reacts too slowly to stay", "reacts too slowly to stay"], "rev-vdW-DF2": ["reacts too slowly to stay", "reacts too slowly to stay", "reacts too slowly to stay"], "optB88-vdW": ["reacts too slowly to stay", "reacts too slowly to stay", "reacts too slowly to stay"]}, "SiO₂": {"r²SCAN+rVV10": ["stays", "stays", "is thinned by heat"], "rev-vdW-DF2": ["stays", "stays", "is thinned by heat"], "optB88-vdW": ["stays", "stays", "is thinned by heat"], "HSE06-D3(BJ)": ["stays", "stays", "is thinned by heat"], "ωB97M-V": ["stays", "stays", "is thinned by heat"]}}, "log10_of_the_precursor's_uptake_on_TiN(100)_over_that_on_SiO₂": {"without the inhibitor": {"r²SCAN+rVV10": ["4.3 to 6.3", "4.7 to 8.7", "4.9 to 8.1"], "rev-vdW-DF2": ["4.9 to 7.7", "5.1 to 9.1", "3.7 to 7.6"], "optB88-vdW": ["0.0 to 2.9", "1.8 to 5.3", "2.4 to 4.4"], "spread": [3.8, 3.7]}}, "at_250_C": {"the inhibitor": "By r²SCAN+rVV10, on TiN(100) the inhibitor reacts too slowly to stay, and on SiO₂ it stays. On TiN(100) the inhibitor would react in about 10^4.5 s, so a longer dose or a slightly lower barrier would leave some of it. On SiO₂ the inhibitor's own barrier is rough, as its top is no saddle. On SiO₂ heat removes a better-held molecule of the layer in very roughly 10^1 s (C₃H₉OSi* + H* → C₃H₁₀OSi, +2.2 eV), but that uses up the acidic H, and so only thins it. What that leaves can differ from the calculated gap. On SiO₂ one more molecule would still lower the free energy, by about 0.5 eV. On SiO₂ our full layer is denser than most measured trimethylsilyl layers on silica, so a real one may block far less.", "without the inhibitor": "By r²SCAN+rVV10, on TiN(100) the precursor is taken up by reacting (Ir(MeCp)(chd) → Ir(chd)* + MeCp*), at about 10^4 s⁻¹. On TiN(100) part of that reaction's way has no calculated top, so the rate may be too high. On SiO₂ the precursor is taken up by reacting (O–H* + Ir(MeCp)(chd) → O–Ir(MeCp)(chd·H)* (one of its paths)), at about 10^-5 s⁻¹, or at about 10^-1 s⁻¹ if the product of another path (O–H* + Ir(MeCp)(chd) → O–Ir(MeCp)(chd·H)* (one of its paths)), which can fall back, is used up at once. Its calculated uptake is at least tenfold faster on TiN(100) by all 3 methods."}}}